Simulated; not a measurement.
{"formula": "TaNiAs", "space_group": "Pnma", "property": "pair of antisites", "of": {"defect": "Ni and Ta on each other's sites", "charge": 0}, "method": {"name": "r²SCAN supercell, relaxed in a fixed cell", "program": "our DFT code", "known_error": "It wasn't checked against measurement; in our tests larger cells changed it by up to 0.52 eV, and may change it by more where the two atoms aren't neighbours or leave their sites."}, "notes": ["Two nearby atoms of unlike elements, from among As, Ni and Ta, were exchanged in a supercell of 48 atoms that repeats every 9.6 Å, and all atoms were relaxed in the fixed cell.", "The values leave out spin–orbit coupling."], "structure": {"cell": {"a": 6.301, "b": 3.664, "c": 7.289}, "sites": [["Ta", "4c", 0.0151, 0.25, 0.161], ["Ni", "4c", 0.1654, 0.25, 0.5788], ["As", "4c", 0.2937, 0.25, 0.8815]], "relaxed_in": "r²SCAN", "starting_structure": "a calculated one from the Materials Project"}, "values": {"energy_to_exchange_two_nearby_atoms_eV": 2.47}, "ground_state": {"method": "r²SCAN", "program": "our DFT code", "energy_above_hull_meV_per_atom": 36, "magnetic_order": "none"}, "repeats": [{"of": "a swap", "report": ["Swap, by VASP in r²SCAN, with the atoms where our DFT code left them: 2.45 eV.", "It ran on the relaxation's k-points, where it gave 2.44 eV, and takes the first calculation's correction for finer ones. Its own bands weren't checked for crowding by electrons or holes.", "The repeat keeps the first calculation's atoms and supercell, so it doesn't show whether a lower form was missed, or test the supercell's size."]}], "notes_on_the_results": {"notes": ["The cheapest pair is Ni–Ta (2.81 Å), whose exchange takes 2.47 eV.", "The mean distance to the atoms that were nearest to each site goes from 2.35 to 2.51 Å with Ta on Ni's site (4 As) and from 2.80 to 2.82 Å with Ni on Ta's site (3 Ta, 4 Ni and 5 As, which end at 2.35 to 3.23 Å). Those atoms are each site's nearest before the swap, and needn't be so afterwards. The only distance that shortens by 0.4 Å or more, to under 3.6 Å, is Ni–Ta, from 3.41 to 2.99 Å.", "A learned potential (PET-OMat) gave DFT its first guesses, and found no other low minimum by pushing the atoms around this pair, leaving aside any in which it goes back. Also relaxed: Ni–Ta (2.87 Å), 0.41 eV higher; Ni–Ta (3.19 Å), 0.43 eV higher; As–Ni (2.36 Å), 0.46 eV higher; As–Ni (2.34 Å), 0.52 eV higher; Ni–Ta (2.79 Å), 0.57 eV higher. That comparison is only on the relaxation's coarser k-points. Further pairs were relaxed only with that potential, which puts As–Ta (2.72 Å) and As–Ta (2.69 Å) higher, though it can misrank them."]}, "run_times": {"this_property": ["The learned potential PET-OMat, relaxations of a supercell with an antisite pair (48 atoms, 8 defect positions): 29 s on 16 vCPUs (AMD EPYC).", "Our DFT code, r²SCAN relaxation in a fixed cell, 7 runs (48 atoms, 3×3×3 k-mesh): from 54 s (5 steps) to 2.8 min (7 steps) on 16 vCPUs, summing to 13 min.", "Our DFT code, r²SCAN single point, 14 runs: from 18 s (12 atoms, 864 k-points) to 3.2 min (48 atoms, 6×6×6 k-mesh) on 16 vCPUs, summing to 27 min.", "Our DFT code, r²SCAN single point (12 atoms, 108 k-points): 21 s on 4 vCPUs (Intel Xeon).", "Together these used 11 vCPU-hours.", "Its runs, timed or not, include those on the perfect crystal."]}}